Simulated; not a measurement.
{"material": "GaN with Mg on 12.5% of the cation sites and W on 4.17% of the cation sites, stress-free", "series": ["GaN with 3n Mg on cation sites and n W on cation sites, in a cell of 48 formula units, stress-free: the number n changes"], "method": "Plane-wave PAW DFT in our DFT code, with static nuclei, in a neutral periodic cell of 48 formula units, Ga40Mg6W2N48. Structures were searched with the learned potential PET-MAD, which also proposed the steps, and relaxed on r²SCAN+rVV10's forces at the k-point (¼, ¼, ¼). Values in r²SCAN, PBEsol and LDA are each relaxed again in that functional, on its own lattice, and HSE06's are single points on the r²SCAN+rVV10 structures. Energies, gaps and charges are taken on four k-points that include Γ, after a search for lower electronic states, which also tries spin in the main method, and in the others if the gap is narrow. A gap is between the last filled and the first empty level there, a defect's included. The smooth cutoff is centred at 570 eV, or 510 eV in HSE06. The cell's size and c/a are free, and it keeps its hexagonal shape. The cations are in one fixed quasi-random arrangement. Coordinations are Hoppe's effective ones, with their weighted bond lengths. The dopants' and vacancies' sites aren't searched again in the reversed state, so it can differ in energy. Uniform reversal is a climbing elastic band on which the columns of atoms along c are held in step. The atoms are otherwise free. A barrier is its top over the starting state. That top wasn't tested for a second unstable direction, so a lower way may lie beside it. The polarisation is half the charge that a reversal moves along c, by Berry phases. Those phases, and the images' and the reversed state's energies, are at (¼, ¼, ¼). The steepest slope is the field along c at which the band's own path would run downhill throughout. Nothing is relaxed in a field, so it only estimates the intrinsic coercive field. Real films switch by nuclei and moving walls, at lower fields. The free path holds no atoms, and its barrier depends on the cell's size. It was searched with PET-MAD, on which its way between the saddles rests. The other methods have only the saddle that is highest in the main one.", "known_errors": ["The checks against measurements give mean differences, for r²SCAN+rVV10 unless another method is named. Our marks were set beforehand. A value's is in brackets, and changes between compositions or stresses have to be within 50% of their size, with 80% going the right way.", "The polarisation, against the remanent one of AlScN, AlBN, AlYN, AlGdN, GaScN and ZnMgO films: 7% off on 15 values (mark 10%); the changes are 37% off; 6 of 6 go the right way. This met our marks.", "The steepest slope of a uniform reversal's energy against its polarisation, in stress-free cells, against alloy films' coercive fields: 4.0 times as large on 9 values (mark 50%). This missed our marks. In clamped AlScN it's 6 times. Films switch by nuclei and moving walls.", "That slope's relative changes, against those of coercive fields: the changes are 39% off; 12 of 14 go the right way. This met our marks.", "Barriers have no measured values. Other dopants weren't checked, nor the effects of vacancies.", "VASP's r²SCAN+rVV10 differs by 1% on 6 barriers (of 228 meV per formula unit on average).", "In undoped crystals, on 24 barriers (of 409 meV per formula unit on average), the differences from the RPA are 3% for r²SCAN+rVV10, 4% for r²SCAN, 8% for PBEsol, 4% for LDA and 2% for HSE06.", "The free path is searched twice, the second time harder, and the lower sound one is kept. ", "Our DFT code warns that the Berry phases' mesh is coarse, but 2×2×4 k-points changed 7 polarisations by 0.2% at most.", "Another quasi-random arrangement of the dopants changed 12 uniform barriers by 4% on average, and 19 meV per formula unit at most."], "starting_state": {"r²SCAN+rVV10": {"a_A": 3.215, "c_A": 5.191, "c_over_a": 1.615, "mean_u": 0.379, "least_and_most_buckling_of_a_column_A": [0.54, 0.69], "volume_per_cation_site_A3": 23.23, "by_element": {"Ga": {"coordination": 3.9, "bond_A": 1.943, "bader_charge_e": 1.66}, "Mg": {"coordination": 4.0, "bond_A": 2.047, "bader_charge_e": 1.7}, "W": {"coordination": 4.0, "bond_A": 1.874, "bader_charge_e": 2.48}, "N": {"coordination": 3.9, "bond_A": 1.952, "bader_charge_e": -1.7}}}, "gap_eV": {"r²SCAN+rVV10": 1.64, "HSE06": 2.44}}, "uniform_reversal": {"by the layered hexagonal structure": {"motion": "Each buckled layer flattens, and buckles the other way.", "barrier_meV_per_formula_unit": {"r²SCAN+rVV10": 333.6, "r²SCAN": 342.2, "PBEsol": 314.7, "LDA": 324.0, "HSE06": 338.6}, "polarisation_uC_per_cm2": {"r²SCAN+rVV10": 129.7, "r²SCAN": 129.2, "PBEsol": 129.3, "LDA": 132.0}, "steepest_slope_as_a_field_there_and_back_MV_per_cm": {"r²SCAN+rVV10": [30.8, 31.1], "r²SCAN": [31.2, 31.8], "PBEsol": [28.9, 29.3], "LDA": [29.8, 30.1]}, "reversed_state's_energy_meV_per_formula_unit": {"r²SCAN+rVV10": 5.6, "r²SCAN": 5.6, "PBEsol": 5.4, "LDA": 5.7}, "r²SCAN+rVV10": {"anions'_mean_travel_against_the_cations_A": 1.254, "effective_charge_of_an_anion_over_that_travel_e": -3.0, "images": {"charge_switched_uC_per_cm2": [0.0, 6.9, 18.3, 36.4, 62.6, 95.1, 131.4, 165.8, 197.4, 223.2, 241.2, 252.5, 259.5], "energy_meV_per_formula_unit": [0.0, 19.1, 70.1, 143.3, 229.1, 303.7, 333.9, 306.2, 235.0, 150.0, 76.0, 25.0, 5.6], "largest_force_left_eV_per_A": 0.07}}, "top": {"r²SCAN+rVV10": {"a_A": 3.342, "c_A": 4.642, "c_over_a": 1.389, "mean_u": 0.5011, "least_and_most_buckling_of_a_column_A": [-0.02, 0.01], "volume_per_cation_site_A3": 22.45, "by_element": {"Ga": {"coordination": 3.7, "bond_A": 1.956, "bader_charge_e": 1.69}, "Mg": {"coordination": 4.1, "bond_A": 2.074, "bader_charge_e": 1.71}, "W": {"coordination": 4.0, "bond_A": 1.908, "bader_charge_e": 2.52}, "N": {"coordination": 3.7, "bond_A": 1.963, "bader_charge_e": -1.73}}}, "gap_eV": {"r²SCAN+rVV10": 1.5, "HSE06": 2.24}}}}, "lowest_free_path_found": {"search": "PET-MAD relaxed 10 paths, towards 1 reversed state. The one that was kept, by its r²SCAN+rVV10 top, began as the route by the layered hexagonal structure, taken by single columns. It has 19 high summits in PET-MAD, of which r²SCAN+rVV10 refined 1.", "barrier_meV_per_formula_unit": {"r²SCAN+rVV10": 101.2, "r²SCAN": 96.2, "PBEsol": 95.1, "LDA": 101.1, "HSE06": 93.1}, "r²SCAN+rVV10": {"barrier_eV_per_cell": 4.86, "barrier_over_the_lowest_uniform_one": 0.3, "columns_at_the_top": {"under a fifth of the way": 10, "on their way": 1, "over four fifths of the way": 13}}, "top": {"r²SCAN+rVV10": {"a_A": 3.227, "c_A": 5.259, "c_over_a": 1.629, "mean_u": 0.5169, "least_and_most_buckling_of_a_column_A": [-0.69, 0.72], "volume_per_cation_site_A3": 23.72, "by_element": {"Ga": {"coordination": 3.8, "bond_A": 1.939, "bader_charge_e": 1.66}, "Mg": {"coordination": 3.9, "bond_A": 2.045, "bader_charge_e": 1.7}, "W": {"coordination": 4.0, "bond_A": 1.874, "bader_charge_e": 2.48}, "N": {"coordination": 3.8, "bond_A": 1.948, "bader_charge_e": -1.7}}}, "gap_eV": {"r²SCAN+rVV10": 1.62, "HSE06": 2.41}}}, "changes": {"from": "GaN, stress-free", "the barrier to uniform reversal by the layered hexagonal structure, in meV per formula unit": {"r²SCAN+rVV10": -156.6, "r²SCAN": -153.2, "PBEsol": -153.4, "LDA": -163.0, "HSE06": -151.1, "methods_agree_on_the_sign": "yes"}, "the barrier on the lowest free path found, in meV per formula unit": {"r²SCAN+rVV10": -25.0, "r²SCAN": -23.8, "PBEsol": -23.4, "LDA": -25.5, "HSE06": -23.3, "methods_agree_on_the_sign": "yes"}, "the polarisation that reverses by the layered hexagonal structure, in μC/cm²": {"r²SCAN+rVV10": -4.5, "r²SCAN": -4.3, "PBEsol": -4.4, "LDA": -4.6, "methods_agree_on_the_sign": "yes"}}, "r²SCAN+rVV10_structure_at_the_top_by_the_layered_hexagonal_structure": {"cell_A": [[10.027, 0.0, 0.0], [0.0, 11.578, 0.0], [0.0, 0.0, 9.284]], "fractional_positions": {"Ga": "0.0040 0.9998 0.9676; 0.1669 0.2526 0.9629; 0.0001 0.1644 0.2140; 0.1653 0.4145 0.2278; 0.0009 0.0015 0.4706; 0.1619 0.2519 0.4756; 0.9960 0.1669 0.7248; 0.1611 0.4165 0.7117; 0.0024 0.5016 0.9745; 0.1698 0.7490 0.9672; 0.0071 0.6707 0.2177; 0.1662 0.9161 0.2244; 0.9975 0.5015 0.4649; 0.1675 0.7498 0.4713; 0.9990 0.6695 0.7219; 0.1643 0.9152 0.7141; 0.3288 0.0027 0.9669; 0.4948 0.2501 0.9830; 0.3263 0.1651 0.2271; 0.4965 0.4112 0.2271; 0.4980 0.2479 0.4550; 0.3301 0.1640 0.7118; 0.3321 0.4990 0.9887; 0.4982 0.7451 0.9782; 0.4957 0.9189 0.2417; 0.5010 0.7455 0.4607; 0.4997 0.9155 0.6979; 0.8352 0.2540 0.9761; 0.6707 0.1645 0.2357; 0.6703 0.9975 0.4685; 0.8375 0.2541 0.4624; 0.6711 0.1675 0.7034; 0.8338 0.4199 0.7232; 0.6661 0.4987 0.9984; 0.8340 0.7440 0.9804; 0.8388 0.9159 0.2336; 0.6711 0.5008 0.4393; 0.8334 0.7443 0.4591; 0.6669 0.6737 0.7262; 0.8360 0.9135 0.7056", "Mg": "0.3299 0.0002 0.4719; 0.3330 0.6689 0.2219; 0.3328 0.5008 0.4526; 0.3353 0.6698 0.7169; 0.8378 0.4160 0.2160; 0.6645 0.6709 0.2141", "W": "0.5034 0.4150 0.7117; 0.6659 0.0011 0.9693", "N": "0.9996 0.0006 0.2099; 0.1634 0.2492 0.2193; 0.9971 0.1654 0.4723; 0.1577 0.4152 0.4814; 0.9955 0.0009 0.7299; 0.1640 0.2474 0.7209; 0.9991 0.1679 0.9677; 0.1686 0.4172 0.9578; 0.0091 0.5044 0.2156; 0.1635 0.7565 0.2180; 0.9991 0.6657 0.4702; 0.1569 0.9158 0.4732; 0.9977 0.5032 0.7256; 0.1592 0.7533 0.7222; 0.0007 0.6676 0.9704; 0.1678 0.9169 0.9664; 0.3328 0.0023 0.2136; 0.5009 0.2444 0.2199; 0.3320 0.1750 0.4739; 0.5131 0.4101 0.4860; 0.3359 0.9990 0.7259; 0.5029 0.2488 0.7225; 0.3329 0.1688 0.9660; 0.5016 0.4137 0.9531; 0.3343 0.4877 0.2210; 0.4999 0.7634 0.2037; 0.3356 0.6728 0.4732; 0.5105 0.9148 0.4690; 0.3429 0.4870 0.7181; 0.5080 0.7590 0.7374; 0.3328 0.6609 0.9667; 0.5067 0.9252 0.9685; 0.6685 0.0004 0.2047; 0.8329 0.2424 0.2170; 0.6674 0.1637 0.4698; 0.8317 0.4179 0.4779; 0.6693 0.0026 0.7340; 0.8304 0.2519 0.7235; 0.6640 0.1648 0.9681; 0.8311 0.4184 0.9633; 0.6559 0.4933 0.2202; 0.8405 0.7543 0.2188; 0.6670 0.6637 0.4760; 0.8334 0.9169 0.4687; 0.6591 0.5027 0.7218; 0.8335 0.7523 0.7226; 0.6687 0.6618 0.9663; 0.8258 0.9166 0.9699"}}, "run_times": ["one route's r²SCAN+rVV10 relaxations and elastic bands in our DFT code, with starts and steps from PET-MAD (96 atoms): 687 s on 8 vCPUs (AMD EPYC 9755).", "a search for paths with PET-MAD, and its r²SCAN+rVV10 saddles in our DFT code, 2 runs (96 atoms): 3,340 to 6,711 s each on 16 vCPUs (AMD EPYC 9755, Intel Xeon 6975P-C).", "r²SCAN+rVV10 single points in our DFT code, with a search for lower electronic states and Bader charges (96 atoms): 1,170 s on 8 vCPUs (AMD EPYC 9755).", "the phases, bands and saddle relaxed again in r²SCAN, in our DFT code, with steps from PET-MAD (96 atoms): 824 s on 8 vCPUs (AMD EPYC 9755).", "r²SCAN single points in our DFT code, with a search for lower electronic states (96 atoms): 470 s on 8 vCPUs (AMD EPYC 9755).", "the phases, bands and saddle relaxed again in PBEsol, in our DFT code, with steps from PET-MAD (96 atoms): 578 s on 8 vCPUs (AMD EPYC 9755).", "PBEsol single points in our DFT code, with a search for lower electronic states (96 atoms): 127 s on 8 vCPUs (AMD EPYC 9755).", "the phases, bands and saddle relaxed again in LDA, in our DFT code, with steps from PET-MAD (96 atoms): 461 s on 8 vCPUs (AMD EPYC 9755).", "LDA single points in our DFT code, with a search for lower electronic states (96 atoms): 110 s on 8 vCPUs (AMD EPYC 9755).", "HSE06 single points in our DFT code, with a search for lower electronic states (96 atoms): 64 s on one H100.", "r²SCAN+rVV10 single points in our DFT code, with a search for lower electronic states and Berry phases (96 atoms): 622 s on 8 vCPUs (AMD EPYC 9755).", "r²SCAN single points in our DFT code, with a search for lower electronic states and Berry phases (96 atoms): 736 s on 8 vCPUs (AMD EPYC 9755).", "PBEsol single points in our DFT code, with a search for lower electronic states and Berry phases (96 atoms): 158 s on 8 vCPUs (AMD EPYC 9755).", "LDA single points in our DFT code, with a search for lower electronic states and Berry phases (96 atoms): 195 s on 8 vCPUs (AMD EPYC 9755)."]}